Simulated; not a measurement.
{"formula": "Mo2OCl8", "space_group": "C2/m", "property": "effective masses", "method": {"name": "r²SCAN+U+rVV10 without spin–orbit coupling or phonons, as the bare bands' conductivity masses, averaged over each edge's carriers at 300 K", "program": "The DFT code and BoltzTraP2 26.3.1"}, "notes": ["A carrier's mass is the harmonic mean over directions.", "The distance to the next band is the least at one k-point, among the states within 0.1 eV of the edge.", "A density-of-states mass is that of one band with both spins which would hold as many carriers.", "The moments are held in their order, which a real crystal may have lost at 300 K. Another order, even of nearly the same energy, can halve or double a heavy mass.", "These masses can depend strongly on the U, and with the same U two codes differed by a quarter in one of our tests. Real carriers in such a crystal may hop as small polarons, which are left out.", "Coordinates of k are in the reciprocal axes of the conventional cell.", "The remaining notes are on the crystal's structure and ground state.", "r²SCAN+U+rVV10 can choose the wrong magnetic order, or give one to a crystal that really has none.", "A U can give moments to a compound with one d electron that really has none, as it does the metal SrVO₃, and VO₂, whose ions really pair."], "caution": "Some of these results are doubtful; see the notes after them.", "values": {"electron_mass_mₑ": 3.5, "electron_masses_by_direction_mₑ": {"at 3° from a": 2.2, "along b": 3.1, "at 3° from the normal to the ab plane": 14}, "electron_density_of_states_mass_mₑ": 3.5, "effective_density_of_conduction_states_at_300_K_per_cm3": 1.6e+20, "conduction_bottom_at": "near k = (0, 0.25, 0.5)", "distance_to_the_next_conduction_band_of_its_spin_eV": 0.07, "distance_to_the_conduction_bottom_of_the_other_spin_eV": 0.88, "hole_mass_mₑ": 2.9, "hole_masses_by_direction_mₑ": {"at 4° from the normal to the ab plane": 2.1, "along b": 2.7, "at 4° from a": 5.5}, "hole_density_of_states_mass_mₑ": 1.7, "effective_density_of_valence_states_at_300_K_per_cm3": 5.6e+19, "valence_top_at": "zone-boundary point k = (1, 0, 0)", "distance_to_the_next_valence_band_of_its_spin_eV": 0.38, "distance_to_the_valence_top_of_the_other_spin_eV": 0.96}, "structure": {"cell": {"a": 10.792, "b": 7.93, "c": 6.692, "beta": 99.01}, "sites": [["Mo", "4i", 0.0807, 0, 0.2633], ["O", "2a", 0, 0, 0], ["Cl", "4i", 0.1399, 0, 0.6395], ["Cl", "4i", 0.2809, 0, 0.2087], ["Cl", "8j", 0.068, 0.2876, 0.2891]], "relaxed_in": "r²SCAN+U+rVV10 (U = 2.7 eV on Mo)", "starting_structure": "a calculated one from the Alexandria database"}, "ground_state": {"method": "r²SCAN+U+rVV10", "program": "dft", "energy_above_hull_meV_per_atom": 50, "magnetic_order": "ferromagnetic", "kind_of_order_is_decided_in_this_method": false}, "notes_on_the_results": {"notes": ["The gap of these bands, 0.45 eV, is well under HSE06's, 0.90, so their edges may be other states than the real ones, or have other shapes.", "The remaining notes are on the crystal's structure and ground state.", "Another structure of this formula, one from the Materials Project in space group P2/c, lies 35 meV per atom below the crystal.", "The magnetic order is undecided, since the lowest states are too close to rank with confidence.", "The gap depends on the order: in r²SCAN+U+rVV10 and on the same k-points, another state, with opposed spins and no net moment, has a gap that is 0.14 eV wider.", "A U works against bonds between atoms of Mo or W, and favours moments in their place. In this crystal, atoms of Mo or W have moments, and their polyhedra share edges or faces. Not all such neighbours really bond. But if these do, their moments, their couplings and the gap may be false, and a form with shorter bonds may be more stable. An oxide may also seem much more stable than it is: of 36 with such moments, the U lowered the energy above the hull in 28, and by over 100 meV per atom in 11.", "The gap in r²SCAN+U+rVV10 may be too narrow, but a U on Mo or W can also open a gap in a crystal that is really a metal."], "on_the_method": {"known_error": "We have no test on magnets or on bands as narrow as its electrons', whose masses depend strongly on the functional and the U, and whose real carriers often hop as small polarons."}}, "run_times": {"this_property": ["r²SCAN+U+rVV10 single point with band energies, 5 runs (11 atoms, 144 k-points, spin-polarised): from 22 s to 50 s (both of those: bands at 320 k-points) on 16 vCPUs, summing to 3.1 min.", "BoltzTraP2, band interpolation and Boltzmann transport (11 atoms, 6 bands, 553 irreducible k-points): 6 s on 4 vCPUs (AMD EPYC).", "Together these used 51 vCPU-minutes."]}}